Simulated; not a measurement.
{"formula": "BaB2TeO6", "space_group": "R-3", "property": "relaxed structure and formation energy", "method": {"name": "r²SCAN", "program": "dft", "known_error": "On oxides and halides in our tests, it missed measured formation enthalpies by 0.07 eV per atom and volumes by 1% on average. Its competing phases and elements may have used any of our builds. Put on one zero, their energies agreed within 0.13 meV per atom in nine of ten, but about one magnetic run in fifty ended in another state."}, "notes": ["A learned potential took the relaxation's first steps, and DFT finished it. No distortion of lower symmetry was looked for, except any that an order of spins or orbitals brings, so the crystal may be unstable against one.", "The values with spin–orbit coupling rest on a further run, with no atom moved. All the others leave it out.", "The hull is built from a list of measured and predicted phases of these elements, in the same method. Most of those were relaxed by a learned potential and then loosely by DFT, which in a few left the potential's cell as it was.", "Our list of phases has no other structure of this formula, so none was compared.", "The gap in r²SCAN is typically 20 to 30% too narrow, by our tests."], "values": {"formation_energy_eV_per_atom": -2.243, "energy_above_hull_meV_per_atom": 136, "cohesive_energy_eV_per_atom": 5.62, "band_gap_eV": 3.1, "gap_is_direct": true, "least_direct_gap_eV": 3.1, "density_g_per_cm3": 4.59, "volume_Å3_per_atom": 13.84, "magnetic_order": "none", "formation_energy_with_spin_orbit_eV_per_atom": -2.236, "band_gap_with_spin_orbit_eV": 3.01, "least_direct_gap_with_spin_orbit_eV": 3.01, "dimensions_of_bonding": 3, "is_polar": false, "nearest_neighbours_Å": {"B–O": 1.38, "Te–O": 2.18, "Ba–O": 2.72}, "neighbours": {"Ba": "6 O at 2.72 Å [BaO₆ octahedron, angles 84 to 96°; 6 more O at 3.49 Å]", "B": "3 O at 1.38 Å", "Te": "6 O at 2.18 Å [TeO₆ octahedron]", "O": "1 B at 1.38 Å, 1 Te at 2.18 Å (B–O–Te 129°) and 1 Ba at 2.72 Å"}, "lowest_mixture_of_other_formulas": [{"formula": "BaB4O7", "space_group": "Pnma", "share_of_atoms": 0.6, "formation_energy_eV_per_atom": -2.807, "structure_is_from": "the Materials Project"}, {"formula": "BaTe3O7", "space_group": "P2_1/c", "share_of_atoms": 0.22, "formation_energy_eV_per_atom": -1.562, "structure_is_from": "the Materials Project"}, {"formula": "Ba3Te4O11", "space_group": "P-1", "share_of_atoms": 0.18, "formation_energy_eV_per_atom": -1.95, "structure_is_from": "the Materials Project"}], "energy_above_that_mixture_meV_per_atom": 136}, "structure": {"cell": {"a": 5.14, "c": 18.147}, "sites": [["Ba", "3a", 0, 0, 0], ["B", "6c", 0, 0, 0.2358], ["Te", "3b", 0, 0, 0.5], ["O", "18f", 0.0423, 0.43, 0.9056]], "relaxed_in": "r²SCAN", "before_relaxation": {"source": "a calculated one from the Open Quantum Materials Database", "space_group": "R-3", "cell": {"a": 5.191, "c": 17.207}, "sites": [["Ba", "3a", 0, 0, 0], ["B", "6c", 0, 0, 0.2387], ["Te", "3b", 0, 0, 0.5], ["O", "18f", 0.0405, 0.4403, 0.9086]]}}, "notes_on_the_results": {"notes": ["Through its 6 O, Ba shares corners with 6 B and 6 Te. Through its 3 O, B shares corners with 3 Ba and 3 Te. Through its 6 O, Te shares corners with 6 Ba and 6 B.", "The formation energy is relative to bcc Ba, α-rhombohedral B, trigonal Te and O₂ molecules.", "No moments survive from a start with parallel spins.", "The band gap is direct, at the zone-boundary point k = (0.5, 0, 0.5). Here k is in the reciprocal axes of the conventional cell."]}, "run_times": {"relaxation_and_ground_state": ["The learned potential PET-MAD, first guess at the structure, which DFT may not use (10 atoms): 18 s on 4 vCPUs (AMD EPYC).", "r²SCAN single point, 3 runs (10 atoms): from 6 s (50 k-points) to 9 s (320 k-points) on 4 vCPUs (AMD EPYC), summing to 24 s.", "r²SCAN relaxation (10 atoms, 81 k-points, 6 steps): 11 s on 4 vCPUs (AMD EPYC).", "r²SCAN single point with band energies, 3 runs (10 atoms, 81 k-points): from 7 s (bands at 24 k-points) to 12 s (bands at 91 k-points) on 4 vCPUs (AMD EPYC), summing to 27 s.", "r²SCAN+SOC single point with band energies (10 atoms, 50 k-points, bands at 10 k-points): 10 s on 4 vCPUs (AMD EPYC).", "Together these used 6.0 vCPU-minutes."]}}